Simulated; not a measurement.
{"formula": "Li5VO4", "space_group": "P-1", "property": "refractive index and optical absorption", "method": {"name": "r²SCAN+U by independent particles, moved to HSE06's gap, without excitons, local fields, phonons or spin–orbit coupling", "program": "dft", "known_error": "We have no test on magnets, and in our tests on 54 other crystals with direct gaps over 1.2 eV, it missed the refractive index measured below the gap by 3% on average."}, "notes": ["In a magnet one shift for all transitions is crude, and those within an ion's own shell, which colour many such crystals, are missing.", "The onsets share the error of HSE06's gap. In our tests on seven magnetic oxides of Ti or V, HSE06's gap was 0.9 to 2.2 eV wider than the measured one.", "The remaining notes are on the crystal's structure and ground state.", "In our tests on oxides, the gap in r²SCAN with a U missed measured ones by 0.5 eV on average, and was about as often too wide as too narrow.", "r²SCAN+U can choose the wrong magnetic order, or give one to a crystal that really has none.", "With a U, an order of the d orbitals can distort a crystal far more than it really does."], "values": {"refractive_index_at_long_wavelengths": 1.81, "electronic_permittivity": 3.28, "refractive_index_at_589_nm": 1.84, "refractive_index_at_589_nm_by_polarisation": {"at 50° from b": 1.77, "at 33° from a": 1.86, "at 46° from c": 1.9}, "birefringence_at_long_wavelengths": 0.108, "birefringence_at_589_nm": 0.123, "abbe_number": 34, "onset_of_direct_absorption_at_1_per_μm_eV": 3.23, "onset_above_band_gap_eV": 0.06, "onset_of_direct_absorption_at_10_per_μm_eV": 5.31, "direct_absorption_at_589_nm_per_μm": 0, "efficiency_of_an_ideal_solar_cell_0.5_μm_thick_by_direct_absorption_percent": 0.9}, "structure": {"cell": {"a": 3.106, "b": 5.05, "c": 5.261, "alpha": 88.12, "beta": 88.49, "gamma": 88.94}, "sites": [["Li", "1a", 0, 0, 0], ["Li", "2i", 0.0057, 0.6224, 0.6753], ["Li", "2i", 0.4966, 0.6575, 0.1522], ["V", "1f", 0.5, 0, 0.5], ["O", "2i", 0.0128, 0.225, 0.6595], ["O", "2i", 0.4962, 0.7554, 0.8101]], "relaxed_in": "r²SCAN+U (U = 1 eV on V)", "starting_structure": "a calculated one from the Open Quantum Materials Database"}, "ground_state": {"method": "r²SCAN+U", "program": "dft", "energy_above_hull_meV_per_atom": 29, "magnetic_order": "antiferromagnetic"}, "notes_on_the_results": {"notes": ["Every transition is moved up by 1.50 eV, which makes the least direct gap 3.23 eV, as in HSE06. The band gap in HSE06 is 3.16 eV, and without phonons nothing is absorbed between the two.", "The transition across r²SCAN+U's least direct gap is forbidden or nearly so: its Kane energy 2|p|²/m is under 0.01 eV. No transition at that point up to 3.0 eV higher has a mean Kane energy of 1 eV.", "The polarisations' onsets lie close together: their spread, from where one reaches 1 per μm to where all do, is 0.03 eV.", "Up to 10 eV, the mean ε₂, smoothed by 0.1 eV, has peaks of 2.2 at 5.6 eV and 4.1 at 8.7 eV.", "Sunlight (AM1.5G) offers 1.2 mA/cm² above the band gap of 3.16 eV, of which a film 500 nm thick on a mirror, with no reflection at its front, absorbs 0.4 by direct transitions. With only the radiative loss of a perfect absorber with that gap, a film's efficiency would be 0.9%.", "The remaining notes are on the crystal's structure and ground state.", "The crystal's relaxation began in space group P2/m with 10 atoms in the primitive cell, and didn't keep that symmetry."]}, "run_times": {"this_property": ["HSE06 single point with band energies (20 atoms, 48 k-points, bands at 5 k-points, spin-polarised): 40 s on 16 vCPUs (AMD EPYC).", "r²SCAN+U single point with independent-particle optics (20 atoms, 240 k-points, 60-point k-mesh for the optics, 107 bands, k·p interpolation between the k-points, spin-polarised): 45 s on 16 vCPUs (Intel Xeon).", "r²SCAN+U single point with independent-particle optics (20 atoms, 240 k-points, 1 k-point for the optics, 36 empty bands, spin-polarised): 27 s on 16 vCPUs (Intel Xeon).", "Together these used 30 vCPU-minutes."]}}